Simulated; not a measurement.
{"material": "amorphous In₆₅Zn₃₅ oxide", "nominal_atomic_percent": {"In": 27.96, "O": 56.99, "Zn": 15.05}, "how_its_cells_were_made": "The learned potential PET-MAD-S 1.6 cooled 6 melts of about 100 atoms (starting temperature 3100 to 3600 K) at 68 to 80 K/ps, with its pressure corrected to DFT's, to 45% of their starting temperature, and then to 300 K in a few ps. VASP, in r²SCAN+rVV10 without spin, then relaxed each glass's atoms and volume at 0 K. Springs kept the hot anions from pairing. So fast a quench leaves more disorder than a real glass has, and the composition may really crystallise or unmix.", "cell": "Number 5 of 6. One cell's values scatter about the glass's.", "atoms_in_the_cell": {"In": 28, "O": 57, "Zn": 15}, "structure": {"method": "A learned potential's quench, last relaxed in r²SCAN+rVV10 by our DFT code.", "cubic_cell_side_angstrom": 10.819, "positions_angstrom": {"In": [[3.18, 7.32, 5.18], [2.12, 9.28, 9.89], [7.05, 10.08, 10.39], [9.91, 9.97, 7.76], [8.95, 4.94, 5.97], [10.04, 3.45, 8.67], [4.19, 0.22, 4.6], [7.36, 10.12, 5.47], [10.06, 0.44, 0.32], [8.21, 10.36, 2.68], [0.79, 5.58, 3.0], [9.28, 2.62, 3.1], [4.57, 4.14, 6.61], [4.86, 9.97, 7.53], [4.6, 7.43, 10.05], [1.78, 1.4, 8.67], [1.26, 3.18, 0.62], [1.12, 3.55, 5.93], [6.3, 5.01, 3.12], [1.26, 0.43, 3.36], [4.58, 1.74, 9.22], [10.0, 8.21, 0.03], [4.03, 0.7, 1.29], [5.13, 8.72, 2.49], [6.22, 6.91, 5.88], [10.55, 8.4, 5.02], [9.36, 5.14, 0.55], [3.43, 3.12, 3.45]], "O": [[6.17, 0.37, 8.8], [10.18, 6.32, 4.39], [4.02, 5.46, 9.74], [7.35, 3.2, 2.59], [0.47, 4.64, 9.93], [10.22, 0.88, 2.41], [2.14, 5.0, 1.29], [3.04, 0.36, 10.28], [10.7, 6.69, 1.36], [5.12, 7.19, 4.02], [8.61, 8.8, 4.22], [8.17, 1.08, 4.23], [2.01, 4.41, 4.29], [6.48, 8.75, 6.78], [5.37, 9.97, 0.8], [2.8, 2.98, 9.89], [8.45, 0.38, 6.94], [4.37, 6.21, 6.52], [9.13, 9.92, 9.69], [2.4, 1.51, 4.74], [8.76, 6.68, 10.06], [9.5, 8.0, 7.17], [0.05, 10.45, 5.81], [4.82, 1.56, 3.09], [2.25, 1.91, 1.98], [2.8, 7.81, 0.55], [8.25, 8.84, 1.23], [5.7, 3.18, 8.07], [5.26, 2.37, 0.28], [10.0, 3.19, 4.97], [8.0, 0.8, 0.84], [3.54, 0.9, 7.6], [0.63, 9.3, 3.38], [2.66, 3.89, 7.24], [0.32, 2.17, 7.33], [10.44, 3.9, 1.92], [1.4, 7.8, 6.23], [8.23, 3.73, 10.21], [4.55, 4.48, 2.18], [5.34, 7.03, 1.21], [6.25, 10.02, 3.63], [1.08, 10.25, 8.32], [0.61, 9.69, 0.57], [8.39, 3.23, 7.34], [6.57, 8.12, 9.64], [7.51, 5.76, 4.67], [5.82, 0.77, 5.92], [0.78, 7.56, 9.43], [7.39, 5.84, 7.39], [5.29, 3.67, 4.73], [0.11, 1.94, 10.07], [3.6, 9.42, 5.78], [3.33, 10.01, 2.78], [7.86, 5.93, 1.93], [10.68, 5.03, 7.15], [2.38, 7.02, 3.27], [3.72, 8.66, 8.66]], "Zn": [[3.62, 6.22, 1.98], [4.27, 4.1, 0.27], [7.0, 1.68, 7.39], [1.84, 9.83, 6.55], [8.61, 6.99, 3.37], [1.43, 6.33, 0.02], [2.42, 4.69, 8.95], [1.86, 8.62, 2.11], [7.14, 2.57, 0.7], [6.42, 2.06, 4.11], [7.21, 4.33, 8.61], [7.23, 7.21, 0.55], [7.95, 7.46, 8.36], [9.78, 1.42, 5.92], [0.32, 6.88, 7.68]]}}, "density": {"method": "The volume that VASP's r²SCAN+rVV10 gave after the learned potential's quench.", "known_error": "It was 4% from the measured density (root mean square) in 45 oxide glasses and dense films.", "g_per_cm3": 6.7}, "thermal_conductivity": {"method": "Calculated by the harmonic theory of Allen and Feldman, in r²SCAN+rVV10 without spin, by our plane-wave PAW DFT code. That relaxed the cell's atoms again at its volume, to 0.003 eV/Å, and found its force constants by perturbation theory, at 500 eV and Γ. They were interpolated to 4×4×4 wavevectors, with the long-ranged forces of the Born charges. A mode's diffusivity sums its couplings to the others by the heat flux, and we gave that sum's delta function a Gaussian's standard deviation of 0.97 meV, which is four spacings of the lower half of the modes. The modes have Bose–Einstein statistics, and the structure is frozen at every temperature. Anharmonicity, the long free paths of sound waves, any electrons' heat and a film's interfaces are left out.", "known_error": "It usually reads low, and it failed its check on films. For about 55 bulk oxide glasses at room temperature, it gave a median 0.8 of the measured value, and 0.65 to 1.1 for eight in ten. About a quarter of those were measured as diffusivities, which we multiplied by our own heat capacities. For 19 oxide and nitride films the median was 0.8 too, but that range was 0.5 to 1.6, and it predicted the changes between one laboratory's films no better than assuming none. In–Zn and In–Ga–Zn oxides read 0.45 to 0.75, and no oxide of Hf or Zr could be checked. Other temperatures are nearly unchecked, and the cold values can be much lower still, as Si₃N₄'s was at 100 K.", "at_300_k_w_per_m_k": 0.842, "along_x_y_and_z_at_300_k_w_per_m_k": [0.891, 0.821, 0.813], "by_temperature_w_per_m_k": {"100 K": 0.477, "150 K": 0.627, "200 K": 0.728, "250 K": 0.796, "300 K": 0.842, "400 K": 0.895, "500 K": 0.924, "600 K": 0.94}}, "dielectric_response": {"method": "Perturbation theory in r²SCAN+rVV10 by our DFT code, on a shifted 2×2×2 mesh, with the ions' part from the harmonic modes at Γ. One soft mode can dominate that part in a cell.", "known_error": "These weren't themselves checked against measurements. In 356 oxide cells both constants were a median 2% above those of a method in VASP, whose static constant erred by about 25% against measured oxides. That one was 1.6 to 1.8 times too high for five of nine films with much La or Zr, and only 0.4 to 0.6 of the four highest measured constants, those of Nb₂O₅, SrTa₂O₆, LaLuO₃ and a bismuth borate.", "electronic_dielectric_constant": 4.54, "static_dielectric_constant": 16.4, "mean_born_charges_e": {"In": 3.23, "O": -2.16, "Zn": 2.19}}, "run_times": ["r²SCAN+rVV10 relaxation, perturbation theory with a field and Allen–Feldman sums in our DFT code (100 atoms): 778 s on 16 vCPUs (AMD EPYC)."]}